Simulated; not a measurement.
{"formula": "Y6PtCu5", "space_group": "Cmmm", "property": "Bader charges", "method": {"name": "r²SCAN, with Bader's analysis of the density", "program": "our DFT code", "known_error": "In our tests on over 100 crystals, our DFT code's and VASP's mean charges of an element differed by 0.01 e in the median, and by about 0.3 e at most, in perchlorates, where our DFT code's match a calculation with all the electrons."}, "notes": ["Sites are numbered by element in the order of the structure's list, and are given only where an element's atoms differ by 0.05 e or more.", "A Bader charge is not an oxidation state: in a salt it's usually smaller, and in an alloy it also counts how the atoms share the space.", "Our own script averages the atoms' charges, and gives any maximum of the density on a bond between two like atoms of a non-metal or metalloid to those atoms.", "Electrons between the atoms, as in an electride, count as an atom's unless the density has a maximum there.", "The values leave out spin–orbit coupling."], "structure": {"cell": {"a": 4.893, "b": 14.695, "c": 6.954}, "sites": [["Y", "4k", 0, 0, 0.2479], ["Y", "8n", 0, 0.3342, 0.2496], ["Pt", "2b", 0.5, 0, 0], ["Cu", "2c", 0.5, 0, 0.5], ["Cu", "4i", 0, 0.1724, 0], ["Cu", "4j", 0, 0.1637, 0.5]], "relaxed_in": "r²SCAN", "starting_structure": "a calculated one from the Alexandria database"}, "values": {"mean_charges_e": {"Y": 1.55, "Pt": -2.27, "Cu": -1.41}, "charges_of_unlike_sites_e": {"Cu1": -1.35, "Cu2": -1.34, "Cu3": -1.51}, "mean_basin_volumes_Å3": {"Y": 16.3, "Pt": 31.3, "Cu": 24.2}}, "ground_state": {"method": "r²SCAN", "program": "our DFT code", "energy_above_hull_meV_per_atom": 30, "magnetic_order": "none"}, "run_times": {"this_property": ["Our DFT code, r²SCAN single point with Bader charges (12 atoms, 360 k-points): 19 s on 16 vCPUs (AMD EPYC)."]}}